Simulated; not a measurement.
{"property": "how strain changes a hop's barrier", "host": "fcc Cu", "formula": "Cu", "defect": "Zn on a site of Cu paired with a vacancy of Cu", "symbol": "Zn_Cu–v_Cu", "method": "Plane-wave PAW DFT, in a supercell of 108 sites with 4×4×4 k-points, Methfessel–Paxton smearing of 0.2 eV and the defect's own symmetry, at 0 K and without vibrations, dispersion or spin–orbit coupling. The starts are the lowest form and the highest saddle of the lowest path for long-range travel that a search with elastic bands had found in r²SCAN, without strain and with an older build. That path keeps the vacancy within 3.6 Å of the guest. PBEsol relaxed the atoms to 0.005 eV/Å without strain, and to 0.01 at each strain of the series. The saddle, to twice those forces, came from a minimum-mode search on 2×2×2 k-points that tested its curvature and order once but not its ends, and was mostly followed by relaxations across that mode and our own Newton steps along it. r²SCAN and RPBE each moved the atoms again, without strain. Each method has its own lattice and elastic constants, and its cutoff's middle is 390 eV in PBEsol, 450 eV in r²SCAN and 390 eV in RPBE. Each relaxed cell was searched for lower electronic states of that symmetry. A strained one starts from the unstrained structure and magnetic order, so another form may come lower under strain. Dipoles come from the stress less the perfect supercell's, averaged over the defect's own symmetry.", "known_error": "This kind missed its check against measurements. The main methods missed five measured migration volumes, all small and four of them in metals, by 93% of their mean size on average, and one in its sign. PBEsol came within 15% on average of ten activation volumes of diffusion in Cu, Ag, Au and Al, but those are mostly the vacancy's formation. Five interstitials' anisotropies at rest in bcc metals came within 4% on average, though four were measured only as one range. No compound or saddle's anisotropy was checked. The k-mesh suits the barrier and the migration volume, in which its error mostly cancels, but is coarse for each state's own relaxation volume and dipole. ", "definitions": "Strain and stress are positive in tension. The conventional cell's a lies along x and its b in the plane of x and y, and tensors are listed as xx, yy, zz, yz, xz and xy. The elastic dipole is minus the formation energy's slope in the strain, with the atoms' chemical potentials fixed. The relaxation volume is that energy's slope in the pressure, where 1 Å³ is 6.24 meV/GPa. It's the crystal's change of volume at a fixed number of sites. An atom's listed neighbours are only its nearest, and may leave out bonds that are over about a tenth longer. So these volumes and the series leave out the new site that a vacancy's atom may take elsewhere, which its formation volume and enthalpy would include. The barrier is the saddle's energy over the lowest form's, which needn't lie beside it, and leaves out the defect's formation. The migration dipole is the saddle's less the mean over the lowest form's orientations, and a positive migration volume means that pressure raises the barrier. Under biaxial strain the crystal is a film on the named plane with a free face, and under uniaxial stress a bar along the named direction with free sides, both by linear elasticity. Slopes are for the printed orientation under each equivalent plane or direction. The series takes at each sign the one that lowers the energy most, as if the defect could turn, and does so for the form and the saddle separately, so it gives the easiest copy of this hop, which needn't be enough for long-range travel. The barrier's slopes hold only while a strain splits the lowest form's orientations by less than kT.", "notes": ["Another form lay within 0.15 eV of the lowest, and could fall below it under strain."], "host_crystal": {"space_group": "Fm-3m", "a_b_c_Å": {"PBEsol": [3.563, 3.563, 3.563], "r²SCAN": [3.576, 3.576, 3.576], "RPBE": [3.673, 3.673, 3.673]}, "volume_per_atom_Å3": {"PBEsol": 11.31, "r²SCAN": 11.43, "RPBE": 12.39}, "bulk_modulus_GPa": {"PBEsol": 168, "r²SCAN": 163, "RPBE": 124}, "elastic_constants_in_PBEsol_GPa": {"C11": 210, "C12": 148, "C44": 93}}, "lowest_form": {"structure_in_PBEsol": {"point_group_within_0.04_Å": "mm2", "in_words": "One Zn has 11 Cu at 2.50 to 2.60 Å, and lies on a site of Cu, which in the perfect crystal has 12 neighbours at a mean 2.52 Å. A site of Cu, which in the perfect crystal has 12 neighbours at a mean 2.52 Å, is empty, with 1 Zn at 2.44 Å and 11 Cu at 2.49 to 2.51 Å from its middle.", "nearest_atoms_Å": ["Zn -0.86 -0.86 0.00", "Cu 2.62 2.62 0.00", "Cu 0.88 -0.90 1.78", "Cu -0.89 2.62 0.00", "Cu -0.90 0.88 1.78", "Cu 0.87 2.63 1.76", "Cu 2.62 -0.89 0.00", "Cu 0.88 -0.90 -1.78", "Cu 2.63 0.87 1.76", "Cu -0.90 0.88 -1.78", "Cu 0.87 2.63 -1.76", "Cu 2.63 0.87 -1.76", "Cu -2.69 0.88 0.00", "Cu 0.88 -2.69 0.00", "Cu -2.70 -0.91 1.78", "Cu -0.91 -2.70 1.78", "Cu -2.70 -0.91 -1.78", "Cu -0.91 -2.70 -1.78", "Cu -2.70 -2.70 0.00"]}, "Bader_charges_and_volumes_in_PBEsol": "Zn +0.24 e and 12.1 Å³", "elastic_dipole_eV": {"PBEsol": [-2.5, -2.5, -1.9, 0.0, 0.0, -0.2], "r²SCAN": [-2.3, -2.3, -1.8, 0.0, 0.0, -0.2], "RPBE": [-1.7, -1.7, -1.2, 0.0, 0.0, -0.1]}, "relaxation_volume_Å3": {"PBEsol": -2.2, "r²SCAN": -2.1, "RPBE": -1.9}}, "saddle": {"structure_in_PBEsol": {"point_group_within_0.04_Å": "m", "in_words": "One Zn has 12 Cu at 2.47 to 2.69 Å, and lies on a site of Cu, which in the perfect crystal has 12 neighbours at a mean 2.52 Å. One Cu lies between the sites, with 4 Cu at 2.33 to 2.34 Å. A site of Cu, which in the perfect crystal has 12 neighbours at a mean 2.52 Å, is empty, with 1 Zn at 2.39 Å and 10 Cu at 2.42 to 2.65 Å from its middle. A site of Cu, which in the perfect crystal has 12 neighbours at a mean 2.52 Å, is empty, with 7 Cu at 2.41 to 2.49 Å and 4 Cu at 2.65 Å from its middle.", "nearest_atoms_Å": ["Zn -0.62 -1.92 0.00", "Cu 0.23 0.63 0.00", "Cu 1.12 1.56 1.94", "Cu 1.12 1.56 -1.94", "Cu -0.72 -0.26 1.94", "Cu -0.72 -0.26 -1.94", "Cu -2.38 -0.18 0.00", "Cu 2.77 1.48 0.00", "Cu 1.04 3.22 0.00", "Cu 2.83 -1.99 0.00", "Cu -2.44 3.27 0.00", "Cu 1.09 -2.00 1.80", "Cu 1.09 -2.00 -1.80", "Cu -2.44 1.53 1.78", "Cu -0.69 3.28 1.77", "Cu 2.83 -0.24 1.77", "Cu -2.44 1.53 -1.78", "Cu -0.69 3.28 -1.77", "Cu 2.83 -0.24 -1.77", "Cu 1.09 -3.80 0.00"]}, "Bader_charges_and_volumes_in_PBEsol": "Zn +0.24 e and 11.7 Å³; Cu +0.06 e and 13.3 Å³", "elastic_dipole_eV": {"PBEsol": [-2.9, -2.6, 3.5, 0.0, 0.0, 0.3], "r²SCAN": [-2.5, -2.3, 3.6, 0.0, 0.0, 0.1], "RPBE": [-2.0, -1.7, 3.6, 0.0, 0.0, 0.2]}, "relaxation_volume_Å3": {"PBEsol": -0.6, "r²SCAN": -0.4, "RPBE": -0.1}}, "hop": {"largest_moves_between_its_ends": "Cu by (1.8, -1.7, 0.0) Å", "barrier_eV": {"PBEsol": 0.82, "r²SCAN": 0.81, "RPBE": 0.7}, "migration_dipole_eV": {"PBEsol": [-0.6, -0.3, 5.8, 0.0, 0.0, 0.3], "r²SCAN": [-0.4, -0.1, 5.7, 0.0, 0.0, 0.1], "RPBE": [-0.5, -0.2, 5.1, 0.0, 0.0, 0.2]}, "migration_volume_Å3": {"PBEsol": 1.6, "r²SCAN": 1.7, "RPBE": 1.9}, "slopes_of_the_barrier": {"meV_per_%_of_biaxial_strain": {"(1 1 1), (1 1 -1)": {"PBEsol": -18, "r²SCAN": -21, "RPBE": -17}, "(1 -1 -1), (1 -1 1)": {"PBEsol": -24, "r²SCAN": -24, "RPBE": -22}}, "meV_per_%_of_strain_under_uniaxial_stress": {"[1 0 0]": {"PBEsol": 29, "r²SCAN": 27, "RPBE": 24}, "[0 1 0]": {"PBEsol": 24, "r²SCAN": 24, "RPBE": 21}, "[0 0 1]": {"PBEsol": -62, "r²SCAN": -60, "RPBE": -53}}}, "classical_rates_with_an_assumed_prefactor_of_1e13_per_s": {"at_400_°C": {"log10_of_hops_per_s": {"PBEsol": 6.9, "r²SCAN": 7.0, "RPBE": 7.8}, "factor_at_1_GPa_of_pressure": {"PBEsol": 0.84, "r²SCAN": 0.83, "RPBE": 0.82}, "range_of_the_methods_in_decades": 0.9}}}, "agreement_of_the_methods": "Each of the defect's volumes and slopes has 3 methods. Of the 7 that aren't close to zero, they agree on every sign, and their range is a median 15% of the largest size.", "series_in_PBEsol": {"hydrostatic_pressure": {"volume_change_%": [-1.5, 0.0, 1.5], "pressure_GPa": [2.62, 0.0, -2.42], "lowest_form": {"mean_distance_from_Zn_to_its_11_nearest_Cu_Å": [2.518, 2.532, 2.546], "mean_distance_from_an_empty_site_of_Cu_to_its_neighbours_Å": [2.476, 2.493, 2.509]}, "saddle": {"mean_distance_from_Zn_to_its_12_nearest_Cu_Å": [2.548, 2.562, 2.575], "mean_distance_from_an_empty_site_of_Cu_to_its_neighbours_less_any_that_has_left_its_site_Å": [2.519, 2.533, 2.546]}, "barrier_eV": [0.844, 0.819, 0.795]}, "biaxial_strain_on_(1 1 1)_unless_another_is_named": {"strain_%": [-2.0, -1.0, 0.0, 1.0, 2.0], "stress_GPa": [-7.39, -3.45, 0.0, 3.0, 5.59], "volume_change_per_unit_strain": 1.28, "lowest_form": {"plane": ["(1 -1 -1)", "(1 -1 -1)", null, "(1 1 1)", "(1 1 1)"], "mean_distance_from_Zn_to_its_11_nearest_Cu_Å": [2.512, 2.522, 2.532, 2.546, 2.559], "mean_distance_from_an_empty_site_of_Cu_to_its_neighbours_Å": [2.466, 2.479, 2.493, 2.506, 2.52]}, "saddle": {"plane": ["(1 1 1)", "(1 1 1)", null, "(1 -1 -1)", "(1 -1 -1)"], "mean_distance_from_Zn_to_its_12_nearest_Cu_Å": [2.537, 2.549, 2.562, 2.573, 2.585], "mean_distance_from_an_empty_site_of_Cu_to_its_neighbours_less_any_that_has_left_its_site_Å": [2.51, 2.522, 2.533, 2.546, 2.561]}, "barrier_eV": [0.859, 0.839, 0.819, 0.794, 0.762]}, "uniaxial_stress_along_[1 0 0]_unless_another_is_named": {"strain_%": [-1.0, 0.0, 1.0], "stress_GPa": [-0.84, 0.0, 0.92], "volume_change_per_unit_strain": 0.17, "lowest_form": {"direction": ["[1 0 0]", null, "[0 0 1]"], "mean_distance_from_Zn_to_its_11_nearest_Cu_Å": [2.532, 2.532, 2.537], "mean_distance_from_an_empty_site_of_Cu_to_its_neighbours_Å": [2.49, 2.493, 2.494]}, "saddle": {"direction": ["[1 0 0]", null, "[0 0 1]"], "mean_distance_from_Zn_to_its_12_nearest_Cu_Å": [2.562, 2.562, 2.564], "mean_distance_from_an_empty_site_of_Cu_to_its_neighbours_less_any_that_has_left_its_site_Å": [2.531, 2.533, 2.534]}, "barrier_eV": [0.791, 0.819, 0.763]}}, "run_times": ["PBEsol relaxation and search for lower states of the perfect supercell, in the DFT code (108 atoms): 77 s on 16 vCPUs (AMD EPYC).", "PBEsol relaxation and search for lower states, in the DFT code (107 atoms): 672 s on 16 vCPUs (AMD EPYC).", "PBEsol relaxations and searches for lower states under strain of the perfect supercell, in the DFT code, 5 runs (108 atoms): 120 to 403 s each on 16 vCPUs (AMD EPYC).", "PBEsol relaxations and searches for lower states under strain, in the DFT code, 3 runs (107 atoms): 856 to 2,191 s each on 16 vCPUs (AMD EPYC).", "PBEsol saddle search, in the DFT code (107 atoms): 455 s on 16 vCPUs (AMD EPYC).", "PBEsol saddle search and search for lower states, in the DFT code (107 atoms): 738 s on 16 vCPUs (AMD EPYC).", "PBEsol saddle searches and searches for lower states under strain, in the DFT code, 2 runs (107 atoms): 1,090 to 1,207 s each on 16 vCPUs (AMD EPYC).", "PBEsol saddle searches and searches for lower states under strain, in the DFT code, in which at least one calculation stopped for want of memory (107 atoms): 612 s on 16 vCPUs (AMD EPYC).", "PBEsol saddle searches and searches for lower states under strain, in the DFT code (107 atoms): 1,852 s on 32 vCPUs (AMD EPYC).", "r²SCAN relaxation and search for lower states of the perfect supercell, in the DFT code (108 atoms): 148 s on 16 vCPUs (AMD EPYC).", "r²SCAN relaxation and search for lower states, in the DFT code (107 atoms): 563 s on 16 vCPUs (AMD EPYC).", "r²SCAN saddle search and search for lower states, in the DFT code (107 atoms): 1,082 s on 16 vCPUs (AMD EPYC).", "RPBE relaxation and search for lower states of the perfect supercell, in the DFT code (108 atoms): 75 s on 16 vCPUs (AMD EPYC).", "RPBE relaxation and search for lower states, in the DFT code (107 atoms): 416 s on 16 vCPUs (AMD EPYC).", "RPBE saddle search and search for lower states, in the DFT code (107 atoms): 593 s on 16 vCPUs (AMD EPYC)."]}